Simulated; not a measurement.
{"formula": "Ti2N", "space_group": "I4_1/amd", "property": "pair of antisites", "of": {"defect": "N and Ti on each other's sites", "ends_as": "another defect, in which an exchanged atom lies far from the site that it was given", "charge": 0}, "method": {"name": "r²SCAN supercell, relaxed in a fixed cell", "program": "dft", "known_error": "It wasn't checked against measurement; in seven tests a larger cell changed it by up to 0.34 eV, and may change it by more where the two atoms aren't neighbours or leave their sites."}, "notes": ["Two nearby atoms of unlike elements, from among N and Ti, were exchanged in a supercell of 72 atoms that repeats every 9.8 Å, and all atoms were relaxed in the fixed cell.", "The remaining notes are on the crystal's structure and ground state.", "A real form can lie above another if it is made at high pressure or temperature. DFT can also misrank two forms, as r²SCAN puts rutile above anatase, and hcp Co above bcc."], "caution": "Some of these results are doubtful; see the notes after them.", "values": {"energy_to_exchange_two_nearby_atoms_eV": 8.75}, "structure": {"origin_choice": 2, "cell": {"a": 4.128, "c": 8.856}, "sites": [["Ti", "8e", 0, 0.25, 0.1061], ["N", "4a", 0, 0.75, 0.125]], "relaxed_in": "r²SCAN", "starting_structure": "a measured one from the Crystallography Open Database"}, "ground_state": {"method": "r²SCAN", "program": "dft", "energy_above_hull_meV_per_atom": 16, "magnetic_order": "none"}, "notes_on_the_results": {"notes": ["The cheapest pair that stays exchanged is N–Ti (3.77 Å), whose exchange takes 8.75 eV.", "The exchanged Ti ends 1.5 Å and the exchanged N ends 2.5 Å from the site that it was given, so the energy is that of what the swap turns into, and not of a plain pair of antisites. The distances that shorten by 0.4 Å or more, to under 3.6 Å, are 2 Ti–Ti from 2.94 to 2.50 Å, 2 Ti–Ti from 3.77 to 2.79 Å, 2 N–Ti from 3.03 to 1.99 Å, 2 N–Ti from 3.28 to 2.01 Å, 2 Ti–Ti from 3.28 to 2.85 Å, 1 N–Ti from 4.76 to 2.22 Å and 19 more, which may include new bonds. Besides, 3 Ti and 1 N move by 0.7 to 2.5 Å.", "A learned potential (PET-OMat) gave DFT its first guess. It also pushed the atoms around this pair to look for other minima, and the lowest that it reached in that way led DFT to a higher form. Also relaxed: N–Ti (3.77 Å) from a pushed guess, 0.40 eV higher. That comparison is only on the relaxation's coarser k-points. N–Ti (2.05 Å) and N–Ti (2.07 Å) don't count, since on relaxing one of the two atoms goes back to its own site. The relaxation kept any symmetry that the pair has, which may be all that stops its atoms from going back.", "The remaining notes are on the crystal's structure and ground state.", "The crystal lies 16 meV per atom above another structure of this formula, a measured one (COD 1100031) in space group P4_2/mnm."]}, "run_times": {"this_property": ["The learned potential PET-OMat, relaxations of a supercell with an antisite pair, 2 runs (72 atoms): 23 s (2 defect positions) and 1.9 min (1 defect position) on 16 vCPUs.", "r²SCAN relaxation in a fixed cell, 5 runs (72 atoms, 3×3×3 k-mesh): from 2.1 min (5 steps) to 7.4 min (16 steps) on 16 vCPUs (AMD EPYC), summing to 22 min.", "r²SCAN single point, 10 runs: from 13 s (6 atoms, 2,160 k-points) to 6.4 min (72 atoms, 3×3×3 k-mesh, spin-polarised) on 16 vCPUs (AMD EPYC), summing to 42 min.", "r²SCAN single point (6 atoms, 324 k-points): 6 s on 4 vCPUs (AMD EPYC 9R45).", "Together these used 18 vCPU-hours.", "Its runs, timed or not, include those on the perfect crystal."]}}